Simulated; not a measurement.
{"subject": "Segregation of S in place of Al to the coincidence interface of Al-terminated θ-CuAl2(001) with Ti(0001)", "series": ["Guests in place of Al at the coincidence interface of Al-terminated θ-CuAl2(001) with Ti(0001), in which the guest changes", "S in place of Al at the interfaces of CuAl2 (θ phase), in which the other material or the faces that meet changes"], "method": "Plane-wave PAW r²SCAN, at a cutoff of 450 eV, with no spin–orbit coupling, zero-point energy or entropy. The periodic cell has 150 sites and one guest for every 1.08 nm² of the interface, 8.5 Å from its images. Its size is fixed, and its second interface, whose atoms are held, is 12.4 Å away across the CuAl2. The learned potential PET-MAD proposed forms at the interface from 99 starts. r²SCAN relaxed 8 of those forms, mostly the likeliest to be lowest. The perfect crystal, in a cell of 96 sites, was searched likewise. Throughout, the perfect crystal included, the guest replaces one Al atom. It may prefer another sort of site, which isn't compared here. A guest beside a vacancy wasn't tried, and a large one may lie lower there. Nor was it tried on the sites of the Ti or inside that, where it may lie lower. Relaxations ran to 0.015 eV/Å, looser than the program's default, on 4 k-points with a Gaussian smearing of 0.25 eV. Each energy is a single point on 26 k-points, at a smearing of 0.15 eV, with a search for lower electronic states, extrapolated to no smearing. In those the program solves a few k-points and interpolates to the rest, which isn't its default, and the search's trials take a coarser mesh. The other cells' meshes are about as dense. The other methods are such single points on r²SCAN's lowest structures, scaled to their own volume of CuAl2: PBEsol (360 eV, lengths × 1.0011) and RPBE (360 eV, lengths × 1.0199). Neighbours are an element's atoms up to 1.25 times as far as its nearest. A Bader charge is left out where the program warned that the basins are ill-defined. A segregation energy is a form's energy less that of the guest's lowest form in the perfect crystal, so a negative one means that the interface binds it. Whether the guest would dissolve or precipitate isn't tested.", "known_errors": "In our tests on 6 cases at interfaces, twice the area moved the lowest segregation energy by 0.04 eV on average (8% of the mean size, and at most 0.11 eV), and the change in the work of separation by 0.07 eV on average (8% of the mean size, and at most 0.18 eV). Harder searches on other potentials found a form over 0.05 eV lower, in the bulk or at the interface, in none of 20 random cases, and on the faces in 4 of 20. None of those tests had a compound wire or SiO2. ", "lab_check": "Too few measurements could be compared to pass or fail our segregation energies at interfaces. Against the only one, a loosely measured enthalpy at Al's interface with Al₂O₃, r²SCAN bound the guest too weakly, by 57% of the measured size.", "clean_interface": {"method": "r²SCAN", "surface_cells_of_wire_and_partner": [3, 15], "angle_between_their_shortest_lattice_vectors_deg": 15.0, "wire_strain_percent": 0, "partner_principal_strains_percent": [0.1, -3.6], "wire_thickness_A": 12.4, "partner_thickness_A": 9.3, "wire_atoms_in_a_full_layer": 18, "wire_atoms_added_at_the_interface": 0, "wires_outer_layers": [{"atoms": 18, "spacing_from_the_partners_first_layer_A": 2.48}], "pairs_across_the_interface": {"Al-Ti": {"shortest_A": 2.63, "within_3.37_A": {"pairs_per_nm2": 43.5, "mean_A": 2.87}}, "Cu-Ti": {"shortest_A": 2.8, "within_3.5_A": {"pairs_per_nm2": 5.6, "mean_A": 2.9}}}, "work_of_separation_J_m2": 3.29, "parted_face": "The faces keep the interface's own arrangement or number of atoms, so they aren't both perfect.", "work_of_adhesion_against_a_perfect_face_J_m2": 3.26, "work_of_parting_one_layer_within_the_wire_J_m2": 2.17, "partner": "Every layer of it has distorted, by 0.51 to 0.76 Å.", "doubts": ["Some of these results are doubtful; see the notes after them."], "found_by": "learned potentials' searches over translations and the number of the wire's formula units, with the lowest forms relaxed in r²SCAN. The orientation and termination were chosen, and the interface was kept sharp.", "notes_on_the_results": {"doubts": ["It has an electronic state 0.10 eV a cell below the one in which it was relaxed."]}}, "doubts": ["Some of these results are doubtful; see the notes after them."], "in_the_perfect_crystal": [{"form": "in place of Al", "r²SCAN": {"site_without_the_guest": {"neighbours": "4 Cu at a mean 2.56 Å and 11 Al at a mean 3.04 Å", "Voronoi_volume_A3": 15.6}, "guest_off_that_site_A": 1.13, "guest_to_neighbours_A": {"Al": [2.36, 2.37, 2.41, 2.77], "Cu": [2.52, 2.52]}, "guest_Voronoi_volume_A3": 16.2, "largest_move_of_the_host_A": 0.28, "guest_Bader_charge_e": -1.6}}], "at_the_interface": [{"form": "in place of Al, 1.2 Å from the plane, towards the Ti", "such_places_per_nm2": 0.93, "note": "The guest or the wire has displaced an atom of the other material, so the interface is no longer sharp.", "r²SCAN": {"site_without_the_guest": {"neighbours": "2 Cu at a mean 2.60 Å, 4 Ti at a mean 2.96 Å and 7 Al at a mean 2.92 Å", "Voronoi_volume_A3": 16.0}, "guest_off_that_site_A": 3.62, "guest_to_neighbours_A": {"Ti": [2.38, 2.46, 2.46, 2.5, 2.53, 2.66, 2.74], "Al": [2.45]}, "guest_Voronoi_volume_A3": 13.6, "largest_move_of_the_host_A": 1.74, "segregation_energy_eV": -2.57}}, {"form": "off its site, 0.5 Å from the plane, towards the Ti, with one Al site left empty 1.6 Å away", "such_places_per_nm2": 0.93, "r²SCAN": {"site_without_the_guest": {"neighbours": "2 Cu at a mean 2.58 Å, 7 Al at a mean 2.93 Å and 4 Ti at a mean 2.95 Å", "Voronoi_volume_A3": 16.0}, "guest_off_that_site_A": 1.65, "guest_to_neighbours_A": {"Ti": [2.32, 2.33, 2.34, 2.36, 2.62], "Al": [2.89, 3.26, 3.48, 3.49], "Cu": [3.19, 3.89]}, "guest_Voronoi_volume_A3": 15.8, "largest_move_of_the_host_A": 0.39, "segregation_energy_eV": -1.77}}, {"form": "in place of Al, 0.4 Å from the plane (the roomiest site)", "such_places_per_nm2": 0.93, "r²SCAN": {"site_without_the_guest": {"neighbours": "2 Cu at a mean 2.51 Å, 4 Al at a mean 2.81 Å and 4 Ti at a mean 2.92 Å", "Voronoi_volume_A3": 16.6}, "guest_off_that_site_A": 1.36, "guest_to_neighbours_A": {"Ti": [2.38, 2.4, 2.41, 2.65], "Al": [2.42, 2.84], "Cu": [2.48]}, "guest_Voronoi_volume_A3": 14.9, "largest_move_of_the_host_A": 0.55, "segregation_energy_eV": -1.53}}, {"form": "in place of Al, 0.4 Å from the plane", "such_places_per_nm2": 0.93, "r²SCAN": {"site_without_the_guest": {"neighbours": "2 Cu at a mean 2.64 Å, 4 Ti at a mean 2.94 Å and 6 Al at a mean 2.87 Å", "Voronoi_volume_A3": 16.1}, "guest_off_that_site_A": 0.95, "guest_to_neighbours_A": {"Ti": [2.3, 2.38, 2.5, 2.65], "Al": [2.42, 2.62]}, "guest_Voronoi_volume_A3": 15.7, "largest_move_of_the_host_A": 0.33, "segregation_energy_eV": -1.51}}, {"form": "in place of Al, 0.2 Å from the plane", "such_places_per_nm2": 0.93, "r²SCAN": {"site_without_the_guest": {"neighbours": "2 Cu at a mean 2.60 Å, 4 Ti at a mean 2.96 Å and 7 Al at a mean 2.92 Å", "Voronoi_volume_A3": 16.0}, "guest_off_that_site_A": 0.98, "guest_to_neighbours_A": {"Ti": [2.34, 2.38, 2.46, 2.51], "Al": [2.58, 3.01, 3.02], "Cu": [2.83, 3.53]}, "guest_Voronoi_volume_A3": 15.9, "largest_move_of_the_host_A": 0.22, "segregation_energy_eV": -1.34}}, {"form": "off its site, 0.6 Å from the plane, with one Al site left empty 2.1 Å away", "such_places_per_nm2": 0.93, "r²SCAN": {"site_without_the_guest": {"neighbours": "2 Cu at a mean 2.60 Å, 3 Ti at a mean 2.81 Å and 6 Al at a mean 2.86 Å", "Voronoi_volume_A3": 16.1}, "guest_off_that_site_A": 2.1, "guest_to_neighbours_A": {"Ti": [2.34, 2.53, 2.62, 2.65], "Cu": [2.43, 2.95], "Al": [2.62, 2.62, 2.89]}, "guest_Voronoi_volume_A3": 15.0, "largest_move_of_the_host_A": 1.44, "segregation_energy_eV": -1.24}}, {"form": "off its site, 0.5 Å from the plane, with one Al site left empty 1.5 Å away", "such_places_per_nm2": 0.93, "r²SCAN": {"site_without_the_guest": {"neighbours": "2 Cu at a mean 2.55 Å, 6 Al at a mean 2.92 Å and 4 Ti at a mean 2.85 Å", "Voronoi_volume_A3": 16.0}, "guest_off_that_site_A": 1.54, "guest_to_neighbours_A": {"Ti": [2.38, 2.4, 2.47, 2.71], "Al": [2.41], "Cu": [2.41]}, "guest_Voronoi_volume_A3": 15.1, "largest_move_of_the_host_A": 0.74, "guest_Bader_charge_e": -1.55, "segregation_energy_eV": -1.23}}, {"form": "in place of Al, 0.5 Å from the plane (the tightest site)", "such_places_per_nm2": 0.93, "r²SCAN": {"site_without_the_guest": {"neighbours": "2 Cu at a mean 2.48 Å, 6 Al at a mean 2.84 Å and 4 Ti at a mean 2.75 Å", "Voronoi_volume_A3": 14.2}, "guest_off_that_site_A": 0.6, "guest_to_neighbours_A": {"Ti": [2.35, 2.42, 2.44, 2.44], "Cu": [2.39], "Al": [2.72, 2.86, 2.98, 2.99, 3.18]}, "guest_Voronoi_volume_A3": 13.8, "largest_move_of_the_host_A": 0.35, "segregation_energy_eV": -0.79}}], "lowest_form": {"segregation_energy_eV": {"r²SCAN": -1.77, "PBEsol": -1.92, "RPBE": -1.72}, "agreement": "The methods agree on the sign. In r²SCAN, PBEsol and RPBE the interface binds the guest. They span 0.20 eV, or 10% of the largest."}, "cohesion": {"method": "The cell is parted between its two materials by 13 Å of vacuum, with a dipole correction, and relaxed. The change in the work of separation is the guest's energy on the faces less that in its lowest form at the interface (Rice and Wang's measure), so a positive one strengthens it and a negative one embrittles it. This is ideal brittle parting, with no plasticity, and it matters only as far as the guest gathers there. r²SCAN relaxed 4 of the potential's forms on the faces. The two materials stay joined at the cell's second interface.", "lab_check": "This sort missed its lab check, of the sign of a guest's effect on adhesion. With the guest in the lowest form that counted on either face, r²SCAN (in some cases r²SCAN+rVV10) had the right sign in 12 of 13 cases where it lowers a measured adhesion, and in 6 of 11 where it raises one (3 of 11 before we found values on oxides' faces unsound, and stopped counting them). With the guest kept on the wire's face those were 9 of 13 and 9 of 11. Most of the measurements are loose, and a bare face can be far more reactive than a real one.", "doubts": ["Some of these results are doubtful; see the notes after them."], "with_the_guest_on_the_face_of_the_wire": {"form": "1.8 Å beyond the outermost plane of the face of CuAl2, with one Al site left empty 2.7 Å away", "r²SCAN": {"site_without_the_guest": {"neighbours": "2 Cu at a mean 2.46 Å and 8 Al at a mean 3.01 Å"}, "guest_off_that_site_A": 2.67, "guest_to_neighbours_A": {"Al": [2.21, 2.25]}, "largest_move_of_the_host_A": 0.6, "guest_Bader_charge_e": -1.52, "change_in_work_function_eV": 0.54, "segregation_energy_eV": -2.02}, "change_in_work_of_separation_eV_per_guest": {"r²SCAN": -0.26, "PBEsol": 0.27, "RPBE": -0.23}, "at_this_coverage": {"r²SCAN": {"J_m2": -0.04, "percent_of_the_clean_work": -1.2}}, "agreement": "The methods disagree on the sign. In r²SCAN and RPBE it lowers the work of this parting, which isn't the easiest. In PBEsol it raises the work of this parting, which isn't the easiest. They span 0.53 eV, or 196% of the largest."}, "with_the_guest_on_the_face_of_the_other_material": {"form": "1.3 Å beyond the outermost plane of the face of Ti, with one Al site left empty on the other face", "r²SCAN": {"site_without_the_guest": {"neighbours": "2 Cu at a mean 2.46 Å and 8 Al at a mean 3.01 Å"}, "guest_to_neighbours_A": {"Ti": [2.39, 2.44, 2.58, 2.59]}, "largest_move_of_the_host_A": 0.45, "change_in_work_function_eV": 0.01, "segregation_energy_eV": -3.74}, "change_in_work_of_separation_eV_per_guest": {"r²SCAN": -1.98, "PBEsol": -1.52, "RPBE": -1.69}, "at_this_coverage": {"r²SCAN": {"J_m2": -0.29, "percent_of_the_clean_work": -8.9}}, "agreement": "The methods agree on the sign. In r²SCAN, PBEsol and RPBE it lowers the work of separation of the interface. They span 0.46 eV, or 23% of the largest."}, "notes_on_the_results": {"doubts": ["In r²SCAN, PBEsol and RPBE, on the faces, the cell without the guest is magnetic, and the guest can change its moments.", "The clean CuAl2 parts more easily within itself, so this isn't where the joint would break, and its own atoms may also gain by staying on the other face.", "So its faces are metastable, and the value of a guest that disturbs them is unsure by up to about 0.3 eV."]}}, "structure": {"about": "The lowest form at the interface, relaxed in r²SCAN, in Å, from the guest outwards. The interface is normal to z.", "cell": [[6.001, 6.001, 0.0], [-12.001, 6.001, 0.0], [-1.724, -0.366, 21.631]], "atoms": "S 0.00 0.00 0.00; Ti 2.28 0.37 0.30; Ti -0.65 2.23 0.10; Ti 0.15 -1.92 1.32; Ti -2.20 -0.33 0.80; Ti 0.38 0.45 2.55; Al 0.75 -2.39 -1.45; Cu 1.76 -0.35 -2.63; Al -2.63 1.20 -1.50; Al -2.76 -1.53 -1.48; Al 2.21 2.02 -1.80; Ti 2.77 -2.46 0.68; Cu -1.04 2.55 -2.75; Ti 1.83 3.37 0.82; Ti -1.67 -3.60 0.08; Ti -2.22 0.90 3.18; Ti -1.98 -1.89 2.94; Al -0.21 -1.39 -3.87; Ti 2.91 -0.70 2.84; Ti -0.48 3.04 2.83; Ti -3.37 2.44 0.80; Al 3.80 -1.31 -1.56; Al 0.48 4.10 -1.48; Cu -1.33 -3.32 -2.62; Al 0.82 1.60 -4.06; Ti 0.83 -4.33 0.53; Ti 2.52 1.92 3.17; Al -2.12 0.51 -4.03; Ti 1.51 -2.93 3.36; Ti -4.77 0.37 0.05; Al -2.34 4.09 -1.32; Ti -0.84 4.78 0.82; Ti 4.88 -0.43 0.88; Ti -0.02 -1.28 4.83; Cu -4.37 -0.14 -2.75; Ti -4.36 -0.68 2.75; Al 2.71 -2.41 -3.88; Al 2.74 -4.32 -1.47; Ti -0.36 1.38 5.19; Cu 1.78 -0.41 -5.12; Al 3.79 0.60 -3.86; Al -3.33 -2.36 -4.02; Ti 2.14 0.20 5.40; Ti -2.95 4.21 2.76; Al -4.77 2.89 -1.73; Al 0.79 -4.33 -3.88; Cu -1.23 2.61 -5.14; Al 5.70 0.53 -1.62; Ti 4.19 -3.12 2.91; Ti -2.61 -0.97 5.39; Ti 5.18 1.64 2.74; Al -3.21 3.57 -3.93; Al -0.37 4.73 -4.02; Cu -1.26 -3.38 -5.09; Ti 5.43 -3.12 0.22; Ti -5.41 1.79 2.63; Ti 1.21 3.54 5.09; Al -0.29 0.52 -6.35; Ti 1.79 -5.44 2.85; Cu 4.79 -3.34 -2.63; Ti -3.65 2.36 4.78; Ti 3.82 -5.10 1.06; Ti -1.58 -3.50 5.35; Ti 3.26 -2.20 5.41; Cu -4.28 -0.35 -5.14; Ti -1.49 3.80 5.42; Al 0.77 -2.42 -6.30; Al -2.20 -1.33 -6.32; Al -5.22 1.74 -4.11; Ti 4.80 -0.17 4.94; Al -6.81 0.47 -1.63; Al 5.77 -1.35 -3.79; Al 2.71 1.64 -6.30; Ti 6.34 -1.59 2.94; Ti 0.91 -4.64 5.39; Al 0.82 3.56 -6.33; Al -3.30 1.68 -6.32; Ti 0.26 -0.01 7.35; Ti -5.09 0.22 5.37; Al 3.81 -1.33 -6.30; Ti -2.42 0.97 7.12; Al 3.74 -5.34 -3.93; Ti 7.58 -0.94 0.21; Ti 1.17 -2.59 7.10; Cu 4.72 -3.34 -5.10; Ti -6.95 -0.29 3.43; Cu 1.79 -0.44 -7.54; Ti 3.53 -4.86 5.11; Ti 2.36 2.16 7.30; Cu -1.22 2.60 -7.51; Al 2.66 -4.30 -6.27; Al -2.20 4.66 -6.30; Cu 7.84 -0.48 -2.53; Ti -4.01 4.95 5.29; Ti -1.58 -2.08 7.87; Cu -1.22 -3.42 -7.50; Ti -0.35 2.70 8.03; Al 5.73 0.58 -6.25; Cu -4.28 -0.39 -7.51; Ti 3.16 -0.75 8.02; Ti -6.26 2.68 5.43; Ti -4.30 -1.13 7.54; Al -0.29 -1.35 -8.70; Ti -3.48 3.44 7.34; Al 0.78 1.58 -8.66; Al -2.24 0.56 -8.64; Al -6.35 0.58 -6.36; Cu 7.76 -0.39 -5.02; Ti 3.86 -3.62 7.60; Ti 5.34 1.25 7.59; Al 3.85 0.52 -8.61; Cu 4.72 -3.34 -7.51; Al 6.79 -2.42 -6.25; Al 2.69 -2.49 -8.81; Cu 0.64 -1.45 9.44; Ti 5.91 -1.48 7.39; Al 2.71 3.58 -8.63; Al -1.36 0.16 9.68; Ti -5.41 1.66 7.98; Al -3.31 3.43 -8.55; Al -0.33 4.64 -8.71; Al 1.28 0.97 9.81; Cu -2.78 2.14 9.41; Ti 2.11 -5.86 7.96; Cu 1.80 -0.34 -9.96; Ti -7.18 -0.23 7.23; Al -5.28 1.62 -8.71; Cu -1.31 2.59 -9.90; Cu 3.65 1.48 9.56; Al 1.83 -3.60 9.59; Al 5.84 -1.44 -8.67; Cu 7.74 -0.38 -7.42; Al 3.76 -5.38 -8.55; Cu -4.32 -0.36 -9.89; Al -2.25 4.50 9.57; Al -3.86 -2.46 9.83; Al -0.90 -2.94 10.64; Al -4.17 0.39 10.26; Cu -5.92 -0.99 9.43; Al 2.77 -1.17 10.77; Cu 4.65 2.59 -9.88; Al 5.53 -0.10 9.82; Cu 4.72 -2.51 9.92; Al 6.78 1.50 -8.89; Al 1.12 3.16 -10.80; Cu 4.84 -3.37 -9.97; Al -4.77 3.65 9.93; Cu 2.10 -5.91 10.64; Al -7.44 0.99 9.98; Cu 7.94 -0.66 -9.78"}, "notes_on_the_results": {"doubts": ["A form at the interface that relaxed about 0.6 eV lower isn't counted, since in it the materials mixed.", "In r²SCAN, at the interface, the cell without the guest is magnetic, which may be an artefact."]}, "run_times": ["relaxations with the learned potential PET-MAD, which propose the guest's sites, 3 runs (96 to 150 atoms): 59 to 410 s each on 16 vCPUs (AMD EPYC, Intel Xeon).", "r²SCAN relaxation, 18 runs (96 to 150 atoms): 84 to 865 s each on 8 vCPUs (AMD EPYC, Intel Xeon).", "r²SCAN single point, with a search for lower electronic states, in the DFT code, 2 runs (96 atoms): 326 to 375 s each on 8 vCPUs (AMD EPYC).", "PBEsol stresses of the perfect crystal, for its lattice, in the DFT code (6 atoms): 51 s on 16 vCPUs (AMD EPYC).", "PBEsol single point, with a search for lower electronic states, in the DFT code, 2 runs (96 atoms): 145 to 158 s each on 8 vCPUs (AMD EPYC, Intel Xeon).", "RPBE stresses of the perfect crystal, for its lattice, in the DFT code (6 atoms): 49 s on 16 vCPUs (AMD EPYC).", "RPBE single point, with a search for lower electronic states, in the DFT code, 2 runs (96 atoms): 138 to 387 s each on 8 vCPUs (AMD EPYC, Intel Xeon).", "r²SCAN single point, with a search for lower electronic states, in the DFT code (150 atoms): 2,812 s on 16 vCPUs (AMD EPYC).", "r²SCAN single point, with a search for lower electronic states, in the DFT code, 8 runs (150 atoms): 1,700 to 3,684 s each on 32 vCPUs (AMD EPYC 9755, Intel Xeon).", "PBEsol single point, with a search for lower electronic states, in the DFT code, 2 runs (150 atoms): 361 to 480 s each on 16 vCPUs (AMD EPYC).", "RPBE single point, with a search for lower electronic states, in the DFT code, 2 runs (150 atoms): 571 to 1,180 s each on 16 vCPUs (AMD EPYC 9R45, Intel Xeon).", "r²SCAN relaxation, 5 runs (150 atoms): 804 to 8,836 s each on 16 vCPUs (AMD EPYC, AMD EPYC 9R45, Intel Xeon).", "r²SCAN single point, with a search for lower electronic states, in the DFT code (150 atoms): 88 s on one H200.", "r²SCAN relaxation, 3 runs (150 atoms): 37 to 61 s each on one H100.", "r²SCAN single point, with a search for lower electronic states, in the DFT code, 2 runs (150 atoms): 114 to 124 s each on one H100.", "PBEsol single point, with a search for lower electronic states, in the DFT code, 2 runs (150 atoms): 38 to 114 s each on one H100.", "PBEsol single point, with a search for lower electronic states, in the DFT code (150 atoms): 78 s on one H200.", "RPBE single point, with a search for lower electronic states, in the DFT code, 2 runs (150 atoms): 92 to 135 s each on one H100.", "RPBE single point, with a search for lower electronic states, in the DFT code (150 atoms): 129 s on one H200."]}